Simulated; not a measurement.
{"formula": "C8H2Mn2O6", "space_group": "R-3", "property": "surface energy and band edges", "of": {"face": "(0 2 -2 1)", "termination": "half a plane of O, with O at 0.36 Å, half a plane of O at 0.61 Å, C at 0.82 Å, H at 0.91 Å, Mn at 1.20 Å, HO at 1.30 Å, Mn at 1.41 Å, HC at 1.55 Å, O at 1.84 Å, C at 1.94 Å, C2O2 at 2.08 Å, 2 C at 2.28 Å, MnC at 2.47 Å, C at 2.68 Å, O at 2.77 Å, CO at 2.89 Å, 2 C at 3.07 Å, 2 C at 3.43 Å, CO at 3.61 Å, O at 3.73 Å, C at 3.82 Å, MnC at 4.03 Å, 2 C at 4.22 Å, C2O2 at 4.42 Å, C at 4.56 Å, O at 4.66 Å, HC at 4.95 Å, Mn at 5.09 Å, HO at 5.20 Å, Mn at 5.31 Å, H at 5.60 Å, C at 5.68 Å, 2 O at 5.93 Å, O at 6.14 Å, O at 6.32 Å, 2 O at 6.53 Å and C at 6.78 Å beneath it as cut"}, "method": {"name": "r²SCAN+rVV10 on a slab, with HSE06 for the band edges that are marked so", "program": "dft", "known_error": "Magnets with a gap are untested, and on ten faces of other crystals ionisation energies were on average 0.8 eV too low in r²SCAN and 0.4 eV off in HSE06, and up to 1.7 and 1.1 too low."}, "notes": ["The slab was started in the crystal's magnetic order, and no other was tried at the face.", "The band edges are the crystal's own, and leave out the face's states in the gap.", "The moments are sizes, for each element's outermost atoms, however deep those lie. Each is within a sphere whose radius is about 0.4 of its atom's shortest bond, so a change in that bond at the face changes the value by that alone.", "The cut isn't flat, but goes round some atoms.", "The cut breaks 3.4 Mn–O (2.05 to 2.11 Å) bonds per nm², for the two new faces together.", "The slab's atoms weren't shaken in DFT, so any distortion that orders the orbitals at the face may have been missed. In our tests with a U on six faces whose ions have a choice of orbitals, shaking lowered two surface energies, by 12 and 23%.", "The slab is bare and stoichiometric. A learned potential (PET-OMat) chose its cut and starting positions, from which r²SCAN+rVV10 relaxed it, with its middle held. A reconstruction may have been missed.", "The remaining notes are on the crystal's structure and ground state.", "Without a U, the gap in r²SCAN+rVV10 of a compound with moments on an open d shell can be several times too narrow.", "r²SCAN+rVV10 can choose the wrong magnetic order, or give one to a crystal that really has none."], "caution": "Some of these results are doubtful; see the notes after them.", "values": {"surface_energy_J_per_m2": 0.29, "ionisation_energy_eV": 5.75, "electron_affinity_eV": 4.02, "ionisation_energy_hse06_eV": 6.52, "electron_affinity_hse06_eV": 3.67, "gap_at_face_eV": 1.04, "filled_surface_states_above_valence_top_eV": 0.38, "empty_surface_states_below_conduction_bottom_eV": 0.3, "tensile_surface_stress_averaged_over_directions_N_per_m": 0.3, "outer_atoms_move_out_from_slab_middle_A": {"O": 0.35}, "moment_within_spheres_of_topmost_atoms_μB": {"Mn": 3.85}, "their_moment_within_spheres_in_the_crystal_μB": {"Mn": 4.05}}, "structure": {"cell": {"a": 26.201, "c": 7.004}, "sites": [["Mn", "18f", 0.0276, 0.3822, 0.3642], ["H", "18f", 0.0287, 0.5254, 0.6638], ["C", "18f", 0.0067, 0.4605, 0.8815], ["C", "18f", 0.0099, 0.5548, 0.9243], ["C", "18f", 0.016, 0.4222, 0.748], ["C", "18f", 0.016, 0.5144, 0.8118], ["O", "18f", 0.0082, 0.3728, 0.8105], ["O", "18f", 0.0203, 0.6057, 0.8445], ["O", "18f", 0.0312, 0.4383, 0.5779]], "relaxed_in": "r²SCAN+rVV10", "starting_structure": "a measured one from the Crystallography Open Database", "slab": {"atoms": 216, "thickness_A": 23.8, "surface_cell": {"a": 15.83, "b": 15.83, "gamma": 111.7}}}, "ground_state": {"method": "r²SCAN+rVV10", "program": "dft", "energy_above_hull_meV_per_atom": 270, "magnetic_order": "antiferromagnetic"}, "notes_on_the_results": {"notes": ["Relaxing moves O atoms by up to 1.3 Å, so the values are of a face that has rearranged, and may no longer end as it was cut."]}, "run_times": {"this_property": ["The learned potential PET-OMat, first guess at the structure, which DFT may not use (108 atoms): 21 s on 4 vCPUs (AMD EPYC).", "The learned potential PET-OMat, screening and relaxations of candidate slabs, 4 runs: from 8 s (at most 96 atoms) to 5.0 min (at most 200 atoms, 2 faces) on 16 vCPUs, summing to 10 min.", "r²SCAN+rVV10 single point, 13 runs (spin-polarised): from 42 s (108 atoms, 2×2×2 k-mesh) to 20 min (216 atoms, 4 k-points, cell with vacuum) on 16 vCPUs, summing to 91 min.", "r²SCAN+rVV10 single point (216 atoms, 16 k-points, spin-polarised, cell with vacuum): 32 min on 32 vCPUs (Intel Xeon).", "r²SCAN+rVV10 relaxation in a fixed cell, 4 runs (108 atoms, spin-polarised, cell with vacuum): from 6.0 min (4 k-points, 13 steps) to 13 min (4 k-points, 11 steps) on 16 vCPUs (Intel Xeon), summing to 42 min.", "r²SCAN+rVV10 relaxation in a fixed cell, 3 runs (216 atoms, spin-polarised, cell with vacuum): from 11 min (4 k-points, 7 steps) to 32 min (9 k-points, 8 steps) on 32 vCPUs (Intel Xeon), summing to 55 min.", "r²SCAN+rVV10 single point with band energies, 3 runs (4 k-points, spin-polarised): from 51 s (108 atoms, bands at 1 k-point) to 25 min (216 atoms, bands at 14 k-points, cell with vacuum) on 16 vCPUs (Intel Xeon), summing to 47 min.", "r²SCAN+rVV10 single point with band energies (216 atoms, 16 k-points, bands at 14 k-points, spin-polarised, cell with vacuum): 64 min on 32 vCPUs (Intel Xeon).", "HSE06 single point (108 atoms, 2 k-points, spin-polarised): 76 s on 32 vCPUs (AMD EPYC).", "HSE06 single point, 3 runs (108 atoms, spin-polarised, cell with vacuum): from 5.2 min (1 k-point) to 16 min (4 k-points) on 16 vCPUs, summing to 27 min.", "Together these used 139 vCPU-hours.", "These runs were for 3 cuts of its faces together."]}}